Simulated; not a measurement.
{"subject": "Diffusion of one Cr adatom on monolayer MoSe₂", "series": ["Adatoms on monolayer MoSe₂, in which the adatom changes", "Cr adatoms on free-standing monolayers, in which the monolayer changes"], "substrate": "The cell has Mo₁₆Se₃₂ and one adatom, in 13.22 × 13.22 Å at 60°, and is 18.8 Å high. The sheet is free-standing, with no atom held, and its unstrained r²SCAN+rVV10 lattice constant is 3.304 Å. The clean slab was relaxed in each semilocal method, also from one random shake, which found nothing lower by over 0.02 eV.", "method": {"r²SCAN+rVV10": "Plane-wave PAW in the DFT code, with a cutoff of 510 eV (the middle of a smooth one), 2 × 2 k-points centred on Γ, Gaussian smearing of 0.01 eV extrapolated to zero, and a dipole correction. Spin is collinear, with a free moment. Each site and saddle is converged to 0.03 eV/Å on DFT's own forces, and each saddle's DFT curvature along its path is negative or nearly zero, unless a doubt says otherwise. Forces had an SCF tolerance of 1e-6 eV an atom, which is looser than the default. Each energy had the default, and the program's search for lower electronic states.", "rev-vdW-DF2": "Converged in the same way at its own lattice constant (-0.0%), with a cutoff of 420 eV. Its points began at r²SCAN+rVV10's, and it had no search of its own for other sites or paths.", "PBEsol": "Converged in the same way at its own lattice constant (-1.1%), with a cutoff of 420 eV. Its points began at r²SCAN+rVV10's, and it had no search of its own for other sites or paths.", "HSE06+D3(BJ)": "Single points on r²SCAN+rVV10's structures, at 420 eV, with the search for lower electronic states. D3 has its published weights, under which its coefficients can jump along a path, so the barriers are HSE06's without it. Only each route's highest saddle was repeated.", "search": "The learned potential PET-OMat-S v1.0.0, corrected to this case's 16 r²SCAN+rVV10 points, proposed the structures. From 7 unlike places it found 2 sites and traced 2 paths between sites. Exchange with the surface's atoms isn't covered. Every energy here is DFT's, but which sites a saddle joins, and the stability of each point in other directions, rest on that corrected potential.", "left_out": "The energies have no zero-point or thermal part, and no spin–orbit coupling. The cell is neutral, and the surface has no defects but those named."}, "known_errors": ["Against 87 measured barriers on flat faces, mostly of metals, r²SCAN+rVV10's median error is 26% (0.08 eV), more often too high than too low, which misses our mark of 20%. Between cases that share an adatom or a substrate and differ by over 0.1 eV, it has the right order in 169 of 186 pairs, with a mean error of 47% of the mean difference. The measurements have errors too, and those of different laboratories sometimes differ severalfold. Only 9 of them aren't on metals (Ge(001), Si(001), TiO2(110), graphene), and there the median error is 31% (0.09 eV), or 26% in PBEsol.", "Against 26 measured adsorption energies of metal atoms, nearly all on metals, r²SCAN+rVV10's median error is 26% (0.53 eV; always guessing the measured median gives 15%), and it binds too strongly in 21. That misses our mark of 10%.", "A harder search from other starts, begun on another potential, was made for 10 random cases of this sort. It changed 1 of 8 barriers by over 0.03 eV (+0.03 eV), and 1 more had a value in only one of the searches. Rearranged structures are only met by chance, and it met one over 0.1 eV below the usual search's lowest in none of those cases. In one its lowest site was 0.4 eV (15%) higher.", "In 5 random cases on sheets, a wider cell changed barriers by a mean of 0.01 eV (2% of their mean size) and at most 0.02 eV, and adsorption energies by a mean of 0.03 eV (1% of their mean size) and at most 0.08 eV. In 1 case the larger cell gave no barrier."], "meanings": "An adsorption energy is from the clean slab and the free atom, and is negative where the atom binds. A barrier for hopping is the highest saddle on the lowest route that was found from the adatom's lowest site to a copy of it, less that site's energy. A structure counts as rearranged, and not as a site, if an atom of the slab has left its place, or if the adatom lies over 2 Å below where it would touch the slab from above (by covalent radii).", "energies_eV": {"barrier for hopping, in the easiest direction": {"r²SCAN+rVV10": 0.222, "HSE06": 0.146}, "adsorption energy": {"r²SCAN+rVV10": -1.152, "HSE06+D3(BJ)": -1.216}}, "agreement_between_methods": ["The barrier for hopping spans 0.150 eV among these 4 methods, or 68% of their mean size.", "The adsorption energy spans 0.147 eV among these 4 methods, or 12% of their mean size.", "They agree on the sign of each energy that more than one of them gives."], "rates_per_second": {"about": "At 25, 100, 250 and 400 °C, for crossing one copy of that saddle from the site that its barrier counts from, by transition-state theory with no tunnelling or recrossing. Every method takes r²SCAN+rVV10's prefactors, which treat the adatom alone, on a held slab, as a quantum harmonic oscillator. The prefactors haven't been checked against measurements, and an error of 0.1 eV in a barrier changes a rate 49-fold at 25 °C and 5.6-fold at 400 °C.", "hopping, in the easiest direction": {"prefactor": "4.1e12, 4.1e12, 4.1e12, 4.1e12 (from vibrations of 3.4, 3.5 and 3.8 THz at the site, and 3.1 and 3.5 THz across the saddle)", "note": "The barrier is under 3 kT from 400 °C in HSE06. The motion is then no longer by separate hops, and the rate is only a scale.", "r²SCAN+rVV10": "7.3e8, 4.1e9, 3.0e10, 8.9e10", "rev-vdW-DF2": "8.9e8, 4.8e9, 3.3e10, 9.7e10", "PBEsol": "4.1e7, 4.1e8, 5.8e9, 2.5e10", "HSE06": "1.4e10, 4.4e10, 1.6e11, 3.3e11", "fastest_over_slowest": "3.4e2, 1.1e2, 28, 13"}}, "routes_in_r²SCAN+rVV10": {"barrier for hopping, in the easiest direction": "Routes of this height span the whole plane. On the corrected potential one of them has 2 moves, of 1.9 and 1.9 Å, and advances by (-1.6, -2.9) Å."}, "sites_and_saddles_in_r²SCAN+rVV10": {"lowest site": {"place": "the site above Mo", "nearest_neighbours_A": "3 Se at 2.57, 1 Mo at 3.32", "height_over_the_clean_slab's_outermost_atom_A": 1.71, "most_displaced_atom_of_the_slab": "Se, by 0.07 Å", "adatom's_Bader_charge_e": 0.59, "adatom's_Hirshfeld_moment_muB": 4.79, "cell's_moment_muB": 6.0, "highest_filled_and_lowest_empty_level_at_the_sampled_k_points_from_the_vacuum_eV": {"r²SCAN+rVV10": [-4.21, -3.73], "HSE06+D3(BJ)": [-4.01, -3.37]}, "atoms_around_the_adatom_A": "Cr 0.00 0.00 0.00; Se 1.70 0.98 -1.67; Se -1.70 0.98 -1.67; Se 0.00 -1.96 -1.67; Mo 0.00 0.00 -3.32; Se 0.00 3.83 -1.70; Se -3.32 -1.92 -1.70; Se 3.32 -1.92 -1.70"}, "saddle of the hop": {"energy_over_the_lowest_site_eV": 0.222, "place": "0.8 Å from a hexagon's centre", "nearest_neighbours_A": "2 Se at 2.60", "height_over_the_clean_slab's_outermost_atom_A": 2.0, "most_displaced_atom_of_the_slab": "Se, by 0.04 Å", "adatom's_Bader_charge_e": 0.48, "adatom's_Hirshfeld_moment_muB": 5.05, "cell's_moment_muB": 6.0, "highest_filled_and_lowest_empty_level_at_the_sampled_k_points_from_the_vacuum_eV": {"r²SCAN+rVV10": [-4.22, -3.67], "HSE06+D3(BJ)": [-4.02, -3.35]}, "adatom's_rough_share_of_the_motion_along_the_path": 0.97, "atoms_around_the_adatom_A": "Cr 0.00 0.00 0.00; Se 1.68 -0.12 -1.98; Se -1.68 -0.12 -1.98; Se 0.00 2.73 -1.98; Se 0.00 -2.99 -1.98; Mo 0.00 -1.07 -3.63"}, "other site 1": {"energy_over_the_lowest_site_eV": 0.134, "place": "a hexagon's centre", "nearest_neighbours_A": "3 Se at 2.65", "height_over_the_clean_slab's_outermost_atom_A": 1.85, "most_displaced_atom_of_the_slab": "Se, by 0.04 Å", "adatom's_Bader_charge_e": 0.55, "adatom's_Hirshfeld_moment_muB": 4.91, "cell's_moment_muB": 6.0, "highest_filled_and_lowest_empty_level_at_the_sampled_k_points_from_the_vacuum_eV": {"r²SCAN+rVV10": [-4.21, -3.64]}, "atoms_around_the_adatom_A": "Cr 0.00 0.00 0.00; Se 1.67 -0.97 -1.81; Se 0.00 1.93 -1.81; Se -1.67 -0.97 -1.81; Mo 0.00 -1.91 -3.48; Mo 1.65 0.95 -3.48; Mo -1.65 0.95 -3.48"}}, "clean_surface": {"band_edges_on_a_Γ_centred_3x3_mesh_from_the_vacuum_eV": {"r²SCAN+rVV10": [-5.58, -4.01], "HSE06+D3(BJ)": [-5.72, -3.81]}, "the_same_at_the_k_points_of_the_adatom's_runs,_which_can_miss_the_edges": {"r²SCAN+rVV10": [-5.69, -3.86], "HSE06+D3(BJ)": [-5.86, -3.64]}}, "free_atom": {"moment_muB": {"r²SCAN+rVV10": 6.0, "rev-vdW-DF2": 6.0, "PBEsol": 6.0, "HSE06+D3(BJ)": 6.0}}, "run_times": ["r²SCAN+rVV10 scan of a sheet's lattice constant in the DFT code (3 atoms): 17 s on 8 vCPUs (AMD EPYC).", "r²SCAN+rVV10 relaxation of a clean slab (48 atoms): 177 s on 16 vCPUs (AMD EPYC).", "search for sites and paths on the learned potential PET-OMat-S v1.0.0 (49 atoms): 50 s on 8 vCPUs (AMD EPYC).", "r²SCAN+rVV10 single points that steer the search in the DFT code, 5 runs (49 atoms): 12 to 20 s each on one H100.", "search for sites and paths on the learned potential PET-OMat-S v1.0.0, corrected to the DFT points so far, 3 runs (49 atoms): 53 to 93 s each on 8 vCPUs (Intel Xeon).", "r²SCAN+rVV10 points that settle a minimum, and its search for lower states, in the DFT code, 2 runs (49 atoms): 31 to 32 s each on one H100.", "r²SCAN+rVV10 points that settle a saddle, and its search for lower states, in the DFT code (49 atoms): 41 s on one H100.", "r²SCAN+rVV10 single point of a clean slab, with the search for lower states, in the DFT code (48 atoms): 438 s on 16 vCPUs (AMD EPYC 9755).", "r²SCAN+rVV10 states of a free atom in the DFT code (1 atoms): 31 s on 8 vCPUs (AMD EPYC).", "r²SCAN+rVV10 single point of a clean slab, for its band edges, in the DFT code (48 atoms): 9 s on one H200.", "r²SCAN+rVV10 single points for the adatom's vibrations in the DFT code, 2 runs (49 atoms): 25 s each on one H100.", "rev-vdW-DF2 scan of a sheet's lattice constant in the DFT code (3 atoms): 22 s on 8 vCPUs (AMD EPYC).", "rev-vdW-DF2 relaxation of a clean slab, 2 runs (48 atoms): 13 to 74 s each on 16 vCPUs (AMD EPYC).", "rev-vdW-DF2 single point of a clean slab, with the search for lower states, in the DFT code (48 atoms): 49 s on 16 vCPUs (AMD EPYC).", "rev-vdW-DF2 states of a free atom in the DFT code (1 atoms): 19 s on 8 vCPUs (AMD EPYC).", "rev-vdW-DF2 points that settle a minimum, and its search for lower states, in the DFT code, 2 runs (49 atoms): 22 to 23 s each on one H100.", "rev-vdW-DF2 points that settle a saddle, and its search for lower states, in the DFT code (49 atoms): 36 s on one H100.", "PBEsol scan of a sheet's lattice constant in the DFT code (3 atoms): 14 s on 8 vCPUs (AMD EPYC).", "PBEsol relaxation of a clean slab, 2 runs (48 atoms): 9 to 67 s each on 16 vCPUs (AMD EPYC).", "PBEsol single point of a clean slab, with the search for lower states, in the DFT code (48 atoms): 39 s on 16 vCPUs (AMD EPYC).", "PBEsol states of a free atom in the DFT code (1 atoms): 10 s on 8 vCPUs (AMD EPYC).", "PBEsol points that settle a minimum, and its search for lower states, in the DFT code, 2 runs (49 atoms): 24 to 25 s each on one H100.", "PBEsol points that settle a saddle, and its search for lower states, in the DFT code (49 atoms): 45 s on one H100.", "HSE06+D3(BJ) single point of a clean slab, with the search for lower states, in the DFT code (48 atoms): 41 s on one H200.", "HSE06+D3(BJ) states of a free atom in the DFT code (1 atoms): 38 s on 8 vCPUs (AMD EPYC 9755).", "HSE06+D3(BJ) single point of a clean slab, for its band edges, in the DFT code (48 atoms): 15 s on one H200.", "HSE06+D3(BJ) single points, with the search for lower states, in the DFT code (49 atoms): 68 s on one H100."]}